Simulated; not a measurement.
{"fragment": "cod", "formula": "C8H12", "abbreviations": {"cod": "1,5-cyclooctadiene, C8H12"}, "face": "Ir(100)", "about": "Part of a network of reactions for the thermal atomic layer deposition of Ir on itself. The slab was cut from the crystal at rev-vdW-DF2's lattice (a = 3.859 Å), and is 7.7 Å thick, with its lowest 60% of atoms held. In rev-vdW-DF2 its surface energy is 22% above that of the lowest face that was tried, (111). In rev-vdW-DF2's tests of this slab with Cl, CO and an adatom, a finer k-mesh than the energies' moved an energy of adsorption by up to 0.009 eV (0.5%), a wider cell (where the site was the same) by 0.02 eV (0.9%), and more held layers by 0.06 eV (3.3%), where the percentages are of those energies' mean size. This face is as it was cut. A real clean Ir(100) takes on a denser, nearly hexagonal top layer, which many adsorbates undo, and which wasn't calculated.", "method": "Plane-wave PAW DFT. rev-vdW-DF2 made the structures and vibrations, from starts that learned potentials proposed, and r²SCAN+rVV10, optB88-vdW and RPBE are single points on those structures. optB88-vdW is close kin to rev-vdW-DF2, so their agreement shows little, and RPBE has no dispersion, so it binds large fragments too weakly. A star marks what is adsorbed. Each fragment is alone in its cell on a clean face, where a film that grows is crowded and rough. Energies are electronic, with no zero-point energy unless they say so. The slab is Ir80, with its lowest 48 atoms held, in a cell of 1.19 nm² by 25 Å, with a dipole correction. Its k-mesh is 2×2 shifted for structures and 3×3 shifted for energies, which are extrapolated from a Gaussian smearing of 0.2 eV. Each energy had a search for lower electronic states. rev-vdW-DF2's also tested for a magnet, and the other methods have spin only where it found one. Free molecules and solids were relaxed in rev-vdW-DF2 too, in cells and meshes of their own, and each method has one cutoff for them and the slab. Atoms count as bonded within 1.22 times the sum of their covalent radii plus 0.1 Å, and hollows of different stacking aren't told apart. Wavenumbers are with the slab held still, so by the reduced mass the stretch of a bond to one of its atoms is too low, by up to about half where that atom is much the lighter.", "search": "The learned potential PET-MAD relaxed 112 starts, which were made by docking it at random sites. It then tried 96 changes to the lowest. Another learned potential relaxed 144 more starts. DFT relaxed 2 of the proposed structures.", "known_errors": ["Against 9 binding energies of H, O and small molecules on Ru, Rh and Ir, derived from measurements, the mean absolute error was 0.33 eV (29% of the mean size) in rev-vdW-DF2, 0.49 (43%) in r²SCAN+rVV10, 0.33 (29%) in optB88-vdW and 0.29 (25%) in RPBE. In rev-vdW-DF2, all of them were too strong. RPBE's error is mostly that of NH₃ and two alkanes, which it binds too weakly or not at all. In rev-vdW-DF2, 7 differences between them of over 0.2 eV (0.61 on average) were 25% off, and 100% had the right sign. So rev-vdW-DF2 missed our pass mark (0.2 eV and 25%, with differences under 50% off and 85% right in sign). Trends between faces are barely tested. No measured case had a halogen, a precursor or a large ligand, or was on Mo or a compound.", "A random 75 early fragments were searched again, about three times as hard and from another seed. In rev-vdW-DF2 that found a state over 0.1 eV lower (3% of a mean formation energy) in 6 of them, by at most 0.8 eV. The larger ones among them had had about 50 to 65 starts on PET-MAD, where later ones have 112."], "first_starts_that_became_something_else_on_PET-MAD": {"cyclo[CCH2CH2CHCHCH2CH2CH]* + H*": 33, "cyclo[CCCH2CH2CHCHCH2CH2]* + 2 H*": 3, "[CH]1[CH2][CH2][CH]2[CH][CH2][CH2][CH]12*": 1, "cyclo[CH2CH2CHCHCH2CHCHCH]* + H*": 1}, "adsorption_energy_eV": {"reaction": "cod(g) → cod*", "rev-vdW-DF2": -2.84, "r²SCAN+rVV10": -3.3, "optB88-vdW": -2.72, "RPBE": -0.82, "range": "2.48 eV, 102% of their mean size (0.58 eV without RPBE)", "signs": "agree"}, "formation_energy_eV": {"reaction": "8 CH4(g) → cod* + 10 H2(g)", "rev-vdW-DF2": 5.35, "r²SCAN+rVV10": 5.91, "optB88-vdW": 5.41, "RPBE": 8.48, "range": "3.13 eV, 50% of their mean size (0.56 eV without RPBE)", "signs": "agree"}, "desorption": {"about": "Whole, by detailed balance with an ideal gas, assuming that every collision sticks with no barrier, on 15 sites a nm². It may react sooner. The adsorbate's atoms vibrate harmonically on a rigid slab, with imaginary modes and those under 50 cm⁻¹ raised to that, which understates the entropy of what is loosely bound.", "°C": [200, 300, 400], "rev-vdW-DF2_zero_point_change_on_adsorbing_eV": -0.05, "free_energy_of_adsorption_at_10_Pa_eV": {"rev-vdW-DF2": [-1.43, -1.13, -0.83], "r²SCAN+rVV10": [-1.89, -1.59, -1.29], "optB88-vdW": [-1.31, -1.01, -0.71], "RPBE": [0.59, 0.89, 1.19]}, "log10_rate_constant_per_s": {"rev-vdW-DF2": [-11.4, -6.1, -2.4], "r²SCAN+rVV10": [-16.3, -10.1, -5.8], "optB88-vdW": [-10.1, -5.0, -1.5], "RPBE": [10.1, 11.7, 12.7], "range": [26.4, 21.8, 18.5], "range_without_RPBE": [6.2, 5.1, 4.3]}}, "in_rev-vdW-DF2": {"bonded": "C to 1 Ir (×4)", "bonds_to_the_slab_Å": {"C1–Ir(s)": [2.17], "C3–Ir(s)": [2.14], "C11–Ir(s)": [2.17], "C13–Ir(s)": [2.14]}, "own_bonds_Å": {"C1–C3": 1.5, "C3–C5": 1.52, "C5–C8": 1.54, "C8–C11": 1.52, "C11–C13": 1.5, "C13–C15": 1.52, "C1–C18": 1.52, "C15–C18": 1.54}, "bader_charge_e": -0.12, "bader_charges_e": {"C1": -0.1, "C3": -0.1, "C5": 0.04, "C8": 0.05, "C11": -0.1, "C13": -0.1, "C15": 0.04, "C18": 0.05}, "work_function_eV": {"clean": 5.81, "with_it": 4.75}, "d_band_centre_of_the_bonded_atoms_when_clean_eV": -2.02, "largest_move_of_a_slab_atom_Å": 0.07, "wavenumbers_cm-1": "82 102 109 147 166 214 229 286 303 368 388 493 509 544 619 655 735 746 785 794 823 858 913 950 967 968 991 1020 1023 1131 1147 1166 1188 1202 1222 1239 1254 1255 1268 1272 1318 1333 1340 1343 1402 1408 1416 1432 2807 2807 2839 2842 2870 2872 2892 2895 2927 2928 2963 2964", "poses_and_their_eV_above_it_on_the_structures_mesh": [["C to 1 Ir (×4)", 0.0], ["C to 1 Ir (×4)", 0.32]], "structure_Å": "C1 0.00 0.00 2.13; H2 0.34 1.05 2.24; C3 -1.50 0.01 2.09; H4 -1.84 1.06 2.19; C5 -2.36 -0.82 3.02; H6 -2.27 -0.36 4.03; H7 -3.40 -0.66 2.72; C8 -2.12 -2.34 3.19; H9 -1.56 -2.51 4.13; H10 -3.11 -2.80 3.34; C11 -1.40 -3.17 2.13; H12 -1.75 -4.21 2.24; C13 0.09 -3.18 2.09; H14 0.44 -4.23 2.20; C15 0.95 -2.34 3.02; H16 2.00 -2.50 2.71; H17 0.88 -2.80 4.03; C18 0.71 -0.83 3.19; H19 0.14 -0.66 4.12; H20 1.70 -0.36 3.36; Ir(s) 0.65 -0.21 0.07; Ir(s) -2.05 -0.21 0.03; Ir(s) -2.05 -2.96 0.07; Ir(s) 0.64 -2.96 0.03"}, "run_times": ["a search for a fragment's poses with the learned potential PET-MAD (100 atoms): 732 s on 16 vCPUs (AMD EPYC).", "relaxations with a learned potential, and not DFT (100 atoms): 15 s on one shared H100.", "rev-vdW-DF2 relaxation of a slab, 3 runs (80 to 100 atoms): 58 to 271 s each on 16 vCPUs (AMD EPYC, Intel Xeon).", "rev-vdW-DF2 single point on a slab, with a search for lower electronic states, 3 runs (80 to 100 atoms): 29 to 1,457 s each on 16 vCPUs (AMD EPYC, Intel Xeon).", "r²SCAN+rVV10 single point on a slab, with a search for lower electronic states, 2 runs (80 to 100 atoms): 193 to 593 s each on 16 vCPUs (AMD EPYC, Intel Xeon).", "optB88-vdW single point on a slab, with a search for lower electronic states, 2 runs (80 to 100 atoms): 49 to 88 s each on 16 vCPUs (AMD EPYC).", "RPBE single point on a slab, with a search for lower electronic states, 2 runs (80 to 100 atoms): 56 to 79 s each on 16 vCPUs (AMD EPYC, Intel Xeon).", "rev-vdW-DF2 force constants of an adsorbate by finite differences in the DFT code, 4 runs (100 atoms): 576 to 947 s each on 16 vCPUs (AMD EPYC, Intel Xeon)."]}